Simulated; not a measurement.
{"material": "amorphous Ni₅₄Si₃₄B₁₂", "nominal_atomic_percent": {"B": 12.0, "Ni": 54.0, "Si": 34.0}, "how_its_cells_were_made": "The learned potential PET-MAD-S 1.6 cooled 6 melts of about 100 atoms (starting temperature 2100 to 2500 K) at 59 to 69 K/ps, with its pressure corrected to DFT's, to 45% of their starting temperature, and then to 300 K in a few ps. VASP, in r²SCAN at one k-point, without spin, then relaxed each glass's atoms and volume at 0 K. So fast a quench leaves more disorder than a real glass has, and the composition may really crystallise or unmix.", "cell": "Number 2 of 6. One cell's values scatter about the glass's.", "atoms_in_the_cell": {"B": 12, "Ni": 54, "Si": 34}, "structure": {"method": "A learned potential's quench, relaxed in r²SCAN by VASP.", "cubic_cell_side_angstrom": 10.278, "positions_angstrom": {"B": [[9.87, 1.44, 0.19], [0.11, 8.59, 2.47], [7.57, 4.35, 1.35], [7.32, 4.24, 5.42], [2.16, 1.37, 7.36], [7.24, 3.03, 2.48], [3.03, 0.88, 1.61], [9.64, 2.77, 5.86], [9.74, 7.11, 1.78], [3.09, 9.46, 3.94], [2.82, 7.57, 7.09], [3.75, 8.89, 7.76]], "Ni": [[1.34, 6.79, 2.5], [5.25, 4.53, 4.96], [6.18, 3.36, 6.81], [7.81, 9.06, 9.37], [8.66, 7.6, 5.87], [5.39, 9.18, 8.9], [3.06, 5.77, 7.93], [6.91, 6.72, 9.1], [4.56, 6.82, 9.92], [2.14, 9.25, 2.11], [4.81, 0.34, 4.67], [3.72, 7.4, 3.15], [9.71, 5.25, 2.81], [3.35, 5.35, 1.42], [1.06, 10.04, 4.07], [3.47, 0.51, 8.62], [7.19, 5.09, 3.48], [6.93, 1.04, 8.45], [9.8, 8.42, 8.09], [6.72, 2.58, 4.37], [1.78, 9.34, 7.55], [6.01, 4.68, 0.09], [7.79, 6.32, 1.38], [2.5, 3.65, 4.9], [0.7, 8.26, 0.31], [8.59, 4.84, 9.72], [9.17, 3.03, 1.49], [1.19, 1.74, 1.32], [6.89, 5.84, 6.52], [7.68, 1.1, 2.58], [8.72, 3.95, 7.26], [4.01, 1.9, 6.47], [6.42, 8.69, 5.36], [8.86, 9.27, 3.97], [3.2, 6.12, 5.5], [9.1, 5.3, 5.26], [4.11, 9.54, 0.72], [3.83, 8.54, 5.58], [8.25, 9.98, 6.62], [6.38, 7.73, 2.96], [4.88, 1.34, 2.12], [5.37, 3.83, 2.4], [2.95, 2.92, 2.45], [0.87, 6.92, 6.43], [9.44, 1.41, 4.37], [6.75, 2.39, 0.63], [4.93, 2.75, 8.8], [8.46, 8.81, 1.52], [0.96, 1.39, 8.98], [2.53, 3.16, 8.39], [0.61, 4.93, 8.27], [0.42, 5.73, 0.45], [0.31, 0.91, 6.59], [4.94, 7.27, 7.3]], "Si": [[0.03, 9.04, 5.83], [5.24, 0.9, 10.06], [3.88, 4.09, 6.75], [9.0, 6.16, 7.58], [8.91, 3.48, 3.89], [1.82, 7.82, 4.46], [4.16, 3.26, 0.51], [7.22, 3.29, 8.83], [2.37, 4.91, 9.81], [5.37, 6.77, 4.84], [5.47, 6.08, 1.81], [1.01, 5.43, 4.57], [7.09, 8.16, 7.43], [9.86, 0.35, 2.23], [1.06, 3.34, 6.67], [2.79, 7.51, 0.79], [5.35, 10.23, 6.88], [7.92, 1.92, 6.45], [8.47, 7.05, 3.64], [0.12, 3.4, 9.82], [4.9, 9.41, 2.81], [1.14, 4.13, 1.89], [9.0, 7.22, 9.94], [8.04, 0.57, 0.39], [4.39, 2.48, 4.17], [6.24, 8.25, 0.62], [9.29, 0.39, 8.58], [5.38, 5.2, 8.26], [3.61, 5.05, 3.54], [1.98, 10.14, 10.24], [7.14, 0.36, 4.62], [2.61, 0.31, 5.65], [1.37, 7.17, 8.72], [1.31, 2.01, 3.79]]}}, "density": {"method": "The volume that VASP's r²SCAN gave after the learned potential's quench.", "known_error": "Against 31 measured amorphous metals it was 3% high on average, and its root-mean-square error in a change was 9%.", "g_per_cm3": 6.51}, "resistivity": {"method": "Calculated by the Kubo–Greenwood formula, in r²SCAN without spin, by our plane-wave PAW DFT code, at 500 eV on a shifted 3×3×3 mesh. The formula's delta function is broadened to a half-width of 0.1 eV at 1/e of its height. The conductivity is averaged over the axes. The structure is VASP's relaxed one, with no thermal motion, so the temperature enters only by the Fermi function. Spin–orbit coupling, localisation beyond the cell, and a real sample's impurities, voids and surfaces are left out.", "known_error": "It narrowly missed our bar on 93 measured amorphous metals with under 40% of Mn, Fe and Co. It was about 10% low on average, and the root-mean-square error of the logarithm was 26% (32% among films), against 53% for one constant. By a split made afterwards, the 71 that are based on transition metals give 21% against 28%, with 83% of clearly different pairs in the right order, where our bar is 85%. All ten that measure over 300 µΩ cm came out at 0.4 to 0.7 of that. Only one of the 93 held nitrogen, and none was a boride or phosphide of an early transition metal.", "cautions": ["Some of these results are doubtful; see the notes after them."], "at_300_k_microohm_cm": 234.0, "at_other_broadenings_microohm_cm": {"0.05 eV": 267.0, "0.2 eV": 202.0, "0.4 eV": 194.0}, "notes_on_the_results": {"cautions": ["In this cell, the program found no broadening at which the conductivity is level at 300 K.", "The ten checked alloys that were calculated at over 200 µΩ cm came out at 0.5 to 1.4 of their measured values, and mostly too low."]}}, "density_of_states": {"method": "Our sums over the same levels, in r²SCAN without spin, by our plane-wave PAW DFT code, each broadened by exp(−x²/s²) with s = 0.15 eV, and counting both spins.", "known_error": "It wasn't checked against measurements. A measured Sommerfeld coefficient is larger than the bare one, by the electrons' coupling to vibrations and spins.", "at_the_fermi_level_per_ev_and_atom": 0.31}, "run_times": ["r²SCAN ground state and Kubo–Greenwood sums in our DFT code (100 atoms): 130 s on 16 vCPUs (AMD EPYC)."]}